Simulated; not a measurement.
{"property": "binding energies and charge levels of a defect pair", "host": "monoclinic HfO₂", "formula": "HfO2", "space_group": "P2_1/c", "defect": "In on a site of Hf next to Sr on a site of Hf", "symbol": "In_Hf–Sr_Hf", "method": "The defects' values and the gaps are calculated by DFT, and not measured. The main ones are the hybrid HSE06's, with PBE0's and r²SCAN's beside them where those were obtained. The program is the DFT code, a plane-wave PAW code, at 420 eV, with one mean-value k-point in each supercell. In every functional the cell is held at r²SCAN's lattice, and the host's sites and the distances between them are r²SCAN's. At each charge r²SCAN relaxed many starts in the small cell (sites, bonds made or broken, spins and random moves), and the best of those in the main cell. HSE06 then relaxed the best few at the charges that might be stable, with further starts where a carrier might settle on one atom. PBE0, whose gap is wider, relaxed HSE06's lowest states again. Charged cells have Kumagai and Oba's correction (Phys. Rev. B 89, 195205), by our own code, with the static permittivity. Band edges are the perfect crystal's in the same functional, a hybrid's from a coarse mesh plus r²SCAN's change to a fine one, and they aren't shifted to the measured gap. As a check of the size, r²SCAN's lowest structures were relaxed again in the large cell. There is no spin–orbit coupling, dispersion term or vibrational energy. Each run's spin is collinear and fixed. Open shells with no net spin were tried only on dangling bonds in a covalent crystal, or where some moments had turned over by themselves. Holes on separate anions were mostly tried only with parallel spins, so their net spin is undecided.", "known_error": "Against 60 measured levels of pairs, most of them in Si and none a deep one in an oxide, this method's HSE06 missed by 0.09 eV on average and by at most 0.42, so close levels or spins may be in the wrong order, and 14 of the 60 came out metastable or at or beyond a band's edge. Against 18 measured binding energies HSE06 missed by 0.21 eV on average and by at most 0.74, nearly always binding too strongly. Other functionals' values weren't checked against measurements. Levels in wide-gap oxides and nitrides are probably less sure, since they move with the share of exact exchange. The large cell moved about 95% of r²SCAN's levels and bindings by 0.09 eV or less, though it tends to move a layered host's further. Searching 61 defects again, with three times the random moves, found a lower state in HSE06 for 5 of them, by 0.2 to 0.5 eV, and at 7 of 183 stable charges.", "definitions": "The two parts are nearest neighbours of their kinds of site, and an interstitial lies beside its partner or on an atom beside it. A binding energy is the separate parts' energy less the pair's, so it's positive where they attract. At a fixed charge the parts share it in the cheapest way that their counted states allow, which may leave a hole (h⁺) or an electron (e⁻) to the crystal. At a given Fermi level each has its own stable charge, and electrons come and go at that level. A neutral defect is the lowest of its neutral state and its charged ones with their carriers given to the crystal, at the band's edge or self-trapped. Each charge has the lowest sites, shape and spin that were found for it, so a level may join states on unlike sites. Levels are thermodynamic. Stable charges, structures and unlabelled values are HSE06's. A level at or just beyond an edge is of a localised state, and may lie inside the real gap, above all where HSE06's is too narrow. Another functional's values are for the same charges, from its own valence band, and may lie outside its own gap. They're left out where no such state was obtained in it, or its lowest isn't counted. A state isn't counted if a carrier has over 30% of its weight spread on the far half of the atoms, so shallow, hydrogen-like levels are missing, and such a donor or acceptor shows as charged across the gap. Nor is one in which the host breaks down at an extreme charge, by joining its anions with more holes than the parts bring or by further atoms leaving their sites, though most that have a milder charge's shape do count, as do most pairs with v_O at +2. Such states weren't searched in full. A state's energy is its cell's less the perfect cell's, with its electrons exchanged at the valence band's top and no reservoir for its atoms. Its nearest atoms are in Å from its middle. An atom's moment is the spin in its share of the cell, which can be a neighbour's dangling bond's. A small v is a vacancy.", "notes_with_values_in_HSE06_unless_they_name_another_method": ["Some of these results are doubtful; see the notes after them."], "band_gap_eV": {"HSE06": 5.69, "PBE0": 6.45, "r2SCAN": 4.59}, "binding_energies": {"at_fixed_charge": [{"reaction": "In_Hf(0) + Sr_Hf(+2) → In_Hf–Sr_Hf(+2)", "binding_eV": {"HSE06": 0.28, "PBE0": 0.29}}, {"reaction": "In_Hf(-1) + Sr_Hf(+1) → In_Hf–Sr_Hf(0)", "binding_eV": {"HSE06": 0.79, "PBE0": 0.8, "r2SCAN": 0.79, "r2SCAN_in_the_large_cell": 0.81}}, {"reaction": "In_Hf(-1) + Sr_Hf(0) → In_Hf–Sr_Hf(-1)", "binding_eV": {"HSE06": 0.65, "PBE0": 0.65, "r2SCAN": 0.6, "r2SCAN_in_the_large_cell": 0.6}}, {"reaction": "In_Hf(-1) + Sr_Hf(-2) → In_Hf–Sr_Hf(-3)", "binding_eV": {"HSE06": -0.31, "PBE0": -0.31, "r2SCAN": -0.31, "r2SCAN_in_the_large_cell": -0.3}}], "by_fermi_level_in_HSE06": [{"fermi_level": "the host's own trapped hole's", "reaction": "In_Hf(+1) + Sr_Hf(+2) + e⁻ → In_Hf–Sr_Hf(+2)", "binding_eV": {"HSE06": 0.04}}, {"fermi_level": "mid-gap", "reaction": "In_Hf(-1) + Sr_Hf(-2) → In_Hf–Sr_Hf(-3)", "binding_eV": {"HSE06": -0.31}}, {"fermi_level": "the conduction band's bottom", "reaction": "In_Hf(-1) + Sr_Hf(-2) → In_Hf–Sr_Hf(-3)", "binding_eV": {"HSE06": -0.31}}], "between_neutral_defects_in_HSE06": {"binding_eV": {"HSE06": 0.8}, "with_their_carriers_in_the_crystal": []}, "further_apart_in_r2SCAN": {"charge": -3, "about": "Some pairings beyond nearest neighbours, on the nearest pair's kinds of site, each relaxed once at its spin, with no search. A negative energy means that it's bound more strongly.", "pairings": [{"sites_apart_Å": 4.54, "energy_above_the_nearest_pair_eV": {"r2SCAN": -0.07}}]}}, "stable_charges_in_HSE06": [2, 0, -1, -3], "charge_transition_levels": [{"transition": "(+2/0)", "above_valence_band_eV": {"HSE06": 0.22, "PBE0": 0.6}, "below_conduction_band_in_HSE06_eV": 5.46}, {"transition": "(0/-1)", "above_valence_band_eV": {"HSE06": 0.73, "PBE0": 1.12, "r2SCAN": 0.11, "r2SCAN_in_the_large_cell": 0.13}, "below_conduction_band_in_HSE06_eV": 4.96}, {"transition": "(-1/-3)", "above_valence_band_eV": {"HSE06": 1.69, "PBE0": 2.07, "r2SCAN": 0.86, "r2SCAN_in_the_large_cell": 0.87}, "below_conduction_band_in_HSE06_eV": 4.0}], "levels_of_metastable_charges_between": [{"transition": "(+2/+1)", "above_valence_band_eV": {"HSE06": 0.44}, "below_conduction_band_in_HSE06_eV": 5.25}, {"transition": "(+1/0)", "above_valence_band_eV": {"HSE06": 0.01, "r2SCAN": -0.66}, "below_conduction_band_in_HSE06_eV": 5.68}, {"transition": "(-1/-2)", "above_valence_band_eV": {"HSE06": 1.7, "PBE0": 2.08, "r2SCAN": 0.72, "r2SCAN_in_the_large_cell": 0.74}, "below_conduction_band_in_HSE06_eV": 3.99}, {"transition": "(-2/-3)", "above_valence_band_eV": {"HSE06": 1.67, "PBE0": 2.06, "r2SCAN": 1.01, "r2SCAN_in_the_large_cell": 1.0}, "below_conduction_band_in_HSE06_eV": 4.01}], "parts_alone": {"In_Hf": {"stable_charges_in_HSE06": [1, 0, -1], "charge_transition_levels": [{"transition": "(+1/0)", "above_valence_band_eV": {"HSE06": 0.35, "PBE0": 0.73}, "below_conduction_band_in_HSE06_eV": 5.34}, {"transition": "(0/-1)", "above_valence_band_eV": {"HSE06": 0.57, "PBE0": 0.95, "r2SCAN": 0.09, "r2SCAN_in_the_large_cell": 0.07}, "below_conduction_band_in_HSE06_eV": 5.11}]}, "Sr_Hf": {"stable_charges_in_HSE06": [2, 1, 0, -2], "charge_transition_levels": [{"transition": "(+2/+1)", "above_valence_band_eV": {"HSE06": 0.38, "PBE0": 0.76, "r2SCAN": -0.19, "r2SCAN_in_the_large_cell": -0.18}, "below_conduction_band_in_HSE06_eV": 5.3}, {"transition": "(+1/0)", "above_valence_band_eV": {"HSE06": 0.59, "PBE0": 0.97, "r2SCAN": -0.08, "r2SCAN_in_the_large_cell": -0.08}, "below_conduction_band_in_HSE06_eV": 5.1}, {"transition": "(0/-2)", "above_valence_band_eV": {"HSE06": 1.21, "PBE0": 1.59, "r2SCAN": 0.41, "r2SCAN_in_the_large_cell": 0.42}, "below_conduction_band_in_HSE06_eV": 4.48}], "levels_of_metastable_charges_between": [{"transition": "(0/-1)", "above_valence_band_eV": {"HSE06": 1.33, "PBE0": 1.72, "r2SCAN": 0.38, "r2SCAN_in_the_large_cell": 0.38}, "below_conduction_band_in_HSE06_eV": 4.36}, {"transition": "(-1/-2)", "above_valence_band_eV": {"HSE06": 1.08, "PBE0": 1.47, "r2SCAN": 0.44, "r2SCAN_in_the_large_cell": 0.46}, "below_conduction_band_in_HSE06_eV": 4.6}]}}, "states": [{"method": "HSE06", "charge": 2, "stable_for_fermi_levels_eV": [0.0, 0.22], "net_spin_μB": 3, "structure": "One In lies on a 7-fold site of Hf, with 7 O at 2.08 to 2.50 Å. One Sr lies on a 7-fold site of Hf, with 7 O at 2.36 to 2.56 Å. Those two atoms are 3.54 Å apart. Of the host's other atoms, these have drawn together: O–O from 2.79 to 1.45 Å. Of the host's other atoms, these have drawn apart: O–Hf from 2.14 to 3.14 Å. Its largest moments, in μB, are 0.78 on O, 0.59 on O, 0.53 on O, 0.44 on O, 0.38 on O and 0.21 on O.", "energy_eV": {"HSE06": 22310.404}, "of_which_Kumagai_Oba_correction_eV": -0.134, "nearest_atoms": ["In 0.23 -1.21 -1.27", "Sr -0.23 1.21 1.27", "O 2.04 -2.20 -0.97", "O 1.32 0.46 -1.97", "O -0.49 -2.58 -2.75", "O -1.43 -0.08 -0.40", "O -0.95 -2.74 -0.09", "O -1.10 2.72 -0.32", "O 1.92 2.09 1.67", "O 0.89 -0.84 0.97", "O -1.68 2.73 2.52", "O -1.92 -0.13 2.42", "O -1.00 0.03 -3.06", "O 0.49 0.42 3.59", "O -3.61 2.15 0.68", "O 1.45 -3.01 1.58", "O -3.56 2.63 -0.69", "O 3.79 2.57 2.53", "O 0.16 -0.33 5.69"], "next_state_found": {"method": "HSE06", "higher_by_eV": {"HSE06": 0.07}, "net_spin_μB": 3, "structure": "One In lies on a 7-fold site of Hf, with 6 O at 2.07 to 2.44 Å. One Sr lies on a 7-fold site of Hf, with 7 O at 2.35 to 2.49 Å. Those two atoms are 3.55 Å apart. Of the host's other atoms, these have drawn together: O–O from 2.79 to 1.45 Å. Of the host's other atoms, these have drawn apart: O–Hf from 2.14 to 3.11 Å. Its largest moments, in μB, are 0.96 on O, 0.58 on O, 0.57 on O, 0.39 on O and 0.38 on O."}}, {"method": "HSE06", "charge": 1, "stable_for_fermi_levels_eV": null, "net_spin_μB": 2, "structure": "One In lies on a 7-fold site of Hf, with 7 O at 2.10 to 2.49 Å. One Sr lies on a 7-fold site of Hf, with 7 O at 2.36 to 2.46 Å. Those two atoms are 3.55 Å apart. Of the host's other atoms, these have drawn together: O–O from 2.79 to 1.45 Å. Of the host's other atoms, these have drawn apart: O–Hf from 2.14 to 3.13 Å. Its largest moments, in μB, are 0.80 on O, 0.58 on O and 0.39 on O.", "energy_eV": {"HSE06": 22310.844}, "of_which_Kumagai_Oba_correction_eV": -0.134}, {"method": "HSE06", "charge": 0, "stable_for_fermi_levels_eV": [0.22, 0.73], "net_spin_μB": 1, "structure": "One O lies between the sites, with 1 O at 1.45 Å, 2 Hf at 2.08 to 2.78 Å and 1 Sr at 2.56 Å. One Sr lies on a 7-fold site of Hf, with 7 O at 2.27 to 2.56 Å. One In lies on a 7-fold site of Hf, with 6 O at 2.07 to 2.28 Å. A 3-fold site of O is empty, 1.53 Å from the O, 1.81 Å from the Sr and 2.36 Å from the In. Its largest moments, in μB, are 0.68 on O and 0.29 on O.", "energy_eV": {"HSE06": 22310.854}, "of_which_Kumagai_Oba_correction_eV": 0, "nearest_atoms": ["O -0.20 -1.47 -0.38", "Sr -1.26 0.84 -0.75", "In 1.15 0.66 1.61", "O -0.25 -2.54 -1.35", "O 1.78 2.13 2.93", "Hf 1.69 -1.63 -1.23", "O -0.12 -0.90 2.16", "O -0.69 1.71 1.47", "O 2.47 -0.48 0.35", "O 2.26 -0.47 3.13", "O -0.18 2.69 -1.49", "O 2.12 2.19 0.23", "O -2.20 -0.59 -2.29", "O -2.69 -0.65 0.52", "O -3.05 2.24 0.34", "O -2.60 2.13 -2.46", "O 0.67 -0.76 -2.88", "O -0.72 -3.59 1.17", "Hf -1.80 -1.99 1.83", "O 2.18 -3.06 0.23", "O -1.04 2.42 3.62"], "next_state_found": {"method": "HSE06", "higher_by_eV": {"HSE06": 0.04}, "net_spin_μB": 1, "structure": "One O lies between the sites, with 1 O at 1.31 Å, 2 Hf at 2.37 to 2.56 Å and 1 Sr at 2.60 Å. One Sr lies on a 7-fold site of Hf, with 8 O at 2.26 to 3.12 Å. One In lies 0.32 Å from a 7-fold site of Hf, with 6 O at 2.02 to 2.26 Å. A 3-fold site of O is empty, 1.48 Å from the O, 1.87 Å from the Sr and 2.38 Å from the In. Of the host's other atoms, these have drawn apart: Hf–O from 2.14 to 2.79 Å. Its largest moments, in μB, are 0.48 on O and 0.43 on O."}}, {"method": "HSE06", "charge": -1, "stable_for_fermi_levels_eV": [0.73, 1.69], "net_spin_μB": 0, "structure": "One O lies between the sites, with 1 O at 1.46 Å, 1 In at 2.10 Å, 2 Hf at 2.11 to 2.74 Å and 1 Sr at 2.78 Å. One In lies 0.41 Å from a 7-fold site of Hf, with 6 O at 2.04 to 2.30 Å. One Sr lies 0.36 Å from a 7-fold site of Hf, with 7 O at 2.26 to 2.78 Å. A 3-fold site of O is empty, 1.10 Å from the O, 2.38 Å from the In and 1.72 Å from the Sr.", "energy_eV": {"HSE06": 22311.584}, "of_which_Kumagai_Oba_correction_eV": 0.246, "nearest_atoms": ["O -0.85 0.12 -0.56", "In -0.98 -1.55 0.70", "Sr 1.65 1.13 0.10", "O -2.12 0.01 -1.28", "O 0.94 -2.22 0.70", "O -2.17 -2.90 1.72", "Hf -0.53 1.06 -2.42", "O -0.09 -0.43 2.29", "O -1.71 -2.67 -0.98", "O 0.68 3.05 0.79", "O -2.61 -0.12 1.48", "O 2.73 -0.25 1.60", "O 1.11 2.02 -2.06", "O 3.10 -0.32 -1.21", "O 3.08 2.46 1.75", "O -1.63 2.56 -1.01", "O 3.54 2.53 -1.04", "Hf -3.18 1.42 0.08", "O 0.62 -0.57 -2.85"], "next_state_found": {"method": "HSE06", "higher_by_eV": {"HSE06": 0.03}, "net_spin_μB": 0, "structure": "One In lies on a 7-fold site of Hf, with 7 O at 2.09 to 2.40 Å. One Sr lies on a 7-fold site of Hf, with 7 O at 2.28 to 2.49 Å. One O lies between the sites, with 1 O at 1.46 Å, 1 In at 2.18 Å, 1 Hf at 2.25 Å and 1 Sr at 2.48 Å. A 3-fold site of O is empty, 2.22 Å from the In, 1.88 Å from the Sr and 1.64 Å from the O."}}, {"method": "HSE06", "charge": -2, "stable_for_fermi_levels_eV": null, "net_spin_μB": 1, "structure": "One In lies on a 7-fold site of Hf, with 6 O at 2.06 to 2.27 Å. One Sr lies on a 7-fold site of Hf, with 7 O at 2.27 to 2.52 Å. Those two atoms are 3.84 Å apart. Its largest moments, in μB, are 0.55 on O and 0.42 on O.", "energy_eV": {"HSE06": 22313.281}, "of_which_Kumagai_Oba_correction_eV": 0.699}, {"method": "HSE06", "charge": -3, "stable_for_fermi_levels_eV": [1.69, 5.69], "net_spin_μB": 0, "structure": "One In lies on a 7-fold site of Hf, with 7 O at 2.09 to 2.50 Å. One Sr lies on a 7-fold site of Hf, with 7 O at 2.26 to 2.46 Å. Those two atoms are 3.96 Å apart.", "energy_eV": {"HSE06": 22314.955}, "of_which_Kumagai_Oba_correction_eV": 1.353, "nearest_atoms": ["In -0.21 1.45 1.33", "Sr 0.21 -1.45 -1.33", "O -1.09 0.17 -0.07", "O 1.59 0.40 1.61", "O 0.93 3.03 0.55", "O 0.54 2.15 3.29", "O -1.84 2.61 2.30", "O 2.21 -0.45 -0.97", "O 1.40 -3.26 -2.07", "O -1.36 -0.13 2.55", "O -0.58 0.09 -2.89", "O 1.01 -2.22 0.80", "O -1.51 -2.75 -0.21", "O -1.03 -2.67 -3.07", "O -1.45 2.66 -0.46"], "next_state_found": {"method": "HSE06", "higher_by_eV": {"HSE06": 0.08}, "net_spin_μB": 0, "structure": "One Sr lies on a 7-fold site of Hf, with 7 O at 2.27 to 2.46 Å. One In lies on a 7-fold site of Hf, with 7 O at 2.10 to 2.32 Å. Those two atoms are 3.90 Å apart."}}, {"method": "HSE06", "charge": -5, "stable_for_fermi_levels_eV": null, "net_spin_μB": 0, "structure": "One In lies on a 7-fold site of Hf, with 7 O at 2.15 to 2.79 Å. One Sr lies on a 7-fold site of Hf, with 7 O at 2.27 to 2.46 Å. Those two atoms are 4.16 Å apart.", "energy_eV": {"HSE06": 22327.266}, "of_which_Kumagai_Oba_correction_eV": 2.989}], "search": {"charges_tried": [-5, -4, -3, -2, -1, 0, 1, 2], "r2SCAN_relaxations_in_the_small_cell": 490, "r2SCAN_relaxations_in_the_main_cell": 62, "HSE06_relaxations": 53}, "host_crystal": {"lattice": "relaxed in r²SCAN", "primitive_cell_Å": ["5.1140 0.0000 -0.0063", "0.0000 5.1815 0.0000", "-0.8642 0.0000 5.2243"], "atoms_Å": ["Hf 0.8923 0.2168 1.5230", "Hf 3.3574 4.9648 3.6950", "Hf 3.7896 2.8075 1.0828", "Hf 0.4602 2.3740 4.1351", "O -0.1845 3.8465 2.7241", "O 4.4343 1.3350 2.4938", "O 4.0022 1.2557 5.1060", "O 0.2476 3.9258 0.1120", "O 1.6318 0.8613 3.4243", "O 2.6180 4.3202 1.7937", "O 2.1859 3.4521 4.4058", "O 2.0639 1.7294 0.8121"], "static_permittivity_in_r2SCAN_xx_yy_zz": [19.8, 18.3, 15.0], "supercells": {"small": {"atoms": 96, "nearest_image_Å": 10.6}, "main": {"atoms": 144, "nearest_image_Å": 12.4, "matrix": [[-1, 2, -1], [1, 2, 1], [2, -1, -1]], "k_point": [0.23, -0.23, -0.208]}, "large": {"atoms": 288, "nearest_image_Å": 15.9}}}, "notes_on_the_results": {"notes_with_values_in_HSE06_unless_they_name_another_method": ["In_Hf–Sr_Hf(+2) has another spin within 0.1 eV, so its spin is undecided.", "In_Hf–Sr_Hf(+2) has more bonds between the host's anions than at -3, so its further holes may be held by the rearranged host as much as by the defect.", "In_Hf–Sr_Hf(0) has more of the host's atoms off their sites than at -3, so its further carriers may be held by the rearranged host as much as by the defect.", "In_Hf–Sr_Hf(-1) has more of the host's atoms off their sites than at -3, so its further carriers may be held by the rearranged host as much as by the defect.", "In_Hf–Sr_Hf(+1) has a state in which atoms of the host have joined or left their sites to take the further holes, which isn't counted. It would lie under the less positive charges for a Fermi level below 0.55 eV.", "In_Hf–Sr_Hf(+2) has a state in which atoms of the host have joined or left their sites to take the further holes, which isn't counted. It would lie under the less positive charges for a Fermi level below 0.48 eV. The state that is given lies 0.51 eV above it.", "In_Hf(+1) has a state in which atoms of the host have joined or left their sites to take the further holes, which isn't counted. It would lie under the less positive charges for a Fermi level below 0.79 eV. The state that is given lies 0.66 eV above it.", "In_Hf(+2) has a state in which atoms of the host have joined or left their sites to take the further holes, which isn't counted. It would lie under the less positive charges for a Fermi level below 0.59 eV.", "Sr_Hf(+2) has more bonds between the host's anions than at -2, so its further holes may be held by the rearranged host as much as by the defect.", "Sr_Hf(+1) has more bonds between the host's anions than at -2, so its further holes may be held by the rearranged host as much as by the defect.", "Sr_Hf(0) has more of the host's atoms off their sites than at -2, so its further carriers may be held by the rearranged host as much as by the defect.", "In HSE06 the host traps a hole by itself, 0.10 eV from the band's edge, so a further one that a defect holds no more than 0.05 eV deeper isn't counted."]}, "run_times": ["search of many r²SCAN relaxations, four at a time, in the small cell, 11 runs (96 atoms): 1,421 to 8,042 s each on 16 vCPUs (AMD EPYC, Intel Xeon).", "r²SCAN relaxation, in the main cell, 64 runs: 79 to 758 s each on 8 vCPUs (AMD EPYC, Intel Xeon).", "HSE06 band edges, in the primitive cell (12 atoms): 17 s on 32 vCPUs (AMD EPYC).", "r²SCAN band edges, in the primitive cell, 2 runs (12 atoms): 8 to 42 s each on 32 vCPUs (AMD EPYC).", "HSE06 relaxation, in the main cell, 54 runs: 7 to 43 s each on one H100.", "r²SCAN relaxation, in the large cell: 94 s on 32 vCPUs (AMD EPYC).", "r²SCAN relaxation, in the large cell, 5 runs: 7 to 19 s each on one H100.", "PBE0 relaxation, in the main cell, 6 runs: 6 to 16 s each on one H100.", "PBE0 band edges, in the primitive cell (12 atoms): 15 s on 32 vCPUs (AMD EPYC)."]}